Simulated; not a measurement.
{"formula": "Li3Pb2NpSe6", "space_group": "C2/m", "property": "Bader charges", "method": {"name": "r²SCAN+rVV10, with Bader's analysis of the density", "program": "our DFT code", "known_error": "In our tests on over 100 crystals, our DFT code's and VASP's mean charges of an element differed by 0.01 e in the median, and by about 0.3 e at most, in perchlorates, where our DFT code's match a calculation with all the electrons."}, "notes": ["Sites are numbered by element in the order of the structure's list, and are given only where an element's atoms differ by 0.05 e or more.", "A Bader charge is not an oxidation state: in a salt it's usually smaller, and in an alloy it also counts how the atoms share the space.", "Our own script averages the atoms' charges, and gives any maximum of the density on a bond between two like atoms of a non-metal or metalloid to those atoms.", "Electrons between the atoms, as in an electride, count as an atom's unless the density has a maximum there.", "The values leave out spin–orbit coupling.", "The remaining notes are on the crystal's structure and ground state.", "A partly filled 5f shell has several states in r²SCAN, and a calculation can end in one that is up to 0.1 eV per atom above the lowest, with another gap and another ranking of the magnetic orders.", "The ground state's moments on neptunium are the spins alone, without the orbital moments that spin–orbit coupling brings. The real moments on neptunium, and their order, may be quite different, or they may vanish.", "r²SCAN+rVV10 can give a metal moments that are too large, or that the real one lacks, and can choose the wrong order."], "caution": "The crystal's structure or ground state is in some doubt; see the notes after the results.", "values": {"mean_charges_e": {"Li": 0.9, "Pb": 0.95, "Np": 1.89, "Se": -1.08}, "charges_of_unlike_sites_e": {"Se1": -1.05, "Se2": -1.1}, "mean_basin_volumes_Å3": {"Li": 4.1, "Pb": 23.8, "Np": 20.1, "Se": 34.4}}, "structure": {"cell": {"a": 7.185, "b": 12.405, "c": 6.87, "beta": 110.78}, "sites": [["Li", "2a", 0, 0, 0], ["Li", "4g", 0, 0.3275, 0], ["Pb", "4h", 0, 0.1659, 0.5], ["Np", "2d", 0, 0.5, 0.5], ["Se", "4i", 0.2745, 0, 0.7609], ["Se", "8j", 0.247, 0.3425, 0.766]], "relaxed_in": "r²SCAN+rVV10", "starting_structure": "a calculated one from the Alexandria database"}, "ground_state": {"method": "r²SCAN+rVV10", "program": "our DFT code", "energy_above_hull_meV_per_atom": 48, "magnetic_order": "antiferromagnetic", "kind_of_order_is_decided_in_this_method": false}, "notes_on_the_results": {"notes": ["The remaining notes are on the crystal's structure and ground state.", "The ground state's Fermi level lies about 0.4 eV below a gap of about 0.6 eV, with 2 holes between them for every 24 atoms. r²SCAN puts the filled 5f levels of neptunium too high and the empty ones too low, which can close a gap.", "Its orders lie further apart than couplings of spins could put them, mostly by their fillings of the 5f orbitals, so the order is in doubt."]}, "run_times": {"this_property": ["Our DFT code, r²SCAN+rVV10 single point with Bader charges (24 atoms, 168 k-points, spin-polarised): 18 min on 32 vCPUs (Intel Xeon)."]}}